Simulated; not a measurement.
{"formula": "Y6IrO12", "space_group": "R-3", "property": "surface energy and band edges", "of": {"face": "(0 0 0 1)", "termination": "3 O, with 3 O at 0.40 Å and 3 Y at 0.82 Å beneath it as cut"}, "method": {"name": "r²SCAN on a slab, with HSE06 for the band edges that are marked so", "program": "dft", "known_error": "Magnets with a gap are untested, and on ten faces of other crystals ionisation energies were on average 0.8 eV too low in r²SCAN and 0.4 eV off in HSE06, and up to 1.7 and 1.1 too low."}, "notes": ["The slab was started in the crystal's magnetic order, and no other was tried at the face.", "The band edges are the crystal's own, and leave out the face's states in the gap.", "The moments are sizes, for each element's outermost atoms, however deep those lie. Each is within a sphere whose radius is about 0.4 of its atom's shortest bond, so a change in that bond at the face changes the value by that alone.", "The cut breaks 14.6 Y–O (2.28 to 2.38 Å) bonds per nm², for the two new faces together.", "The slab's atoms weren't shaken in DFT, so any distortion that orders the orbitals at the face may have been missed. In our tests with a U on six faces whose ions have a choice of orbitals, shaking lowered two surface energies, by 12 and 23%.", "The slab is bare and stoichiometric. A learned potential (PET-OMat) chose its cut and starting positions, from which r²SCAN relaxed it, with its middle held. A reconstruction may have been missed.", "The remaining notes are on the crystal's structure and ground state.", "With spin–orbit coupling a gap in r²SCAN is usually too narrow, so it needn't be nearer the real one than the gap without.", "The magnetic orders were compared without spin–orbit coupling, which is strong on Ir, and can change which is lowest.", "r²SCAN can choose the wrong magnetic order, or give one to a crystal that really has none."], "caution": "The crystal's structure or ground state is in some doubt; see the notes after the results.", "structure": {"cell": {"a": 9.755, "c": 9.324}, "sites": [["Y", "18f", 0.0427, 0.2547, 0.6443], ["Ir", "3a", 0, 0, 0], ["O", "18f", 0.0325, 0.2241, 0.401], ["O", "18f", 0.0414, 0.1859, 0.8892]], "relaxed_in": "r²SCAN", "starting_structure": "a calculated one from the Alexandria database", "slab": {"atoms": 228, "thickness_A": 18.6, "surface_cell": {"a": 9.76, "b": 16.9, "gamma": 90.0}}}, "values": {"surface_energy_J_per_m2": 0.91, "ionisation_energy_eV": 6.06, "electron_affinity_eV": 4.99, "ionisation_energy_hse06_eV": 7.0, "electron_affinity_hse06_eV": 4.8, "gap_at_face_eV": 0.81, "filled_surface_states_above_valence_top_eV": 0.26, "tensile_surface_stress_averaged_over_directions_N_per_m": 2.0, "outer_atoms_move_out_from_slab_middle_A": {"O": -0.13}, "moment_within_spheres_of_topmost_atoms_μB": {"Ir": 1.14}, "their_moment_within_spheres_in_the_crystal_μB": {"Ir": 1.22}}, "ground_state": {"method": "r²SCAN", "program": "dft", "energy_above_hull_meV_per_atom": 0, "magnetic_order": "antiferromagnetic"}, "notes_on_the_results": {"notes": ["The values leave out spin–orbit coupling, which takes the crystal's gap from 1.07 to 0.90 eV, and can move both band edges.", "The remaining notes are on the crystal's structure and ground state.", "The ground state's band edges weren't searched for again with spin–orbit coupling, so its gap with that may be too wide.", "Without a U, the gap in r²SCAN of a compound with moments on an open d shell can be several times too narrow."]}, "run_times": {"this_property": ["The learned potential PET-OMat, first guess at the structure, which DFT may not use (38 atoms): 9 s on 4 vCPUs (AMD EPYC).", "The learned potential PET-OMat, screening and relaxations of candidate slabs, 5 runs: from 10 s (at most 96 atoms) to 13 min (at most 200 atoms, 8 faces) on 16 vCPUs (AMD EPYC), summing to 23 min.", "r²SCAN relaxation in a fixed cell, 6 runs (spin-polarised, cell with vacuum): from 47 s (38 atoms, 9 k-points, 5 steps) to 8.3 min (190 atoms, 8 k-points, 5 steps) on 16 vCPUs (AMD EPYC), summing to 23 min.", "r²SCAN single point, 12 runs (spin-polarised): from 30 s (38 atoms, 9 k-points, cell with vacuum) to 5.9 min (228 atoms, 6 k-points, cell with vacuum) on 16 vCPUs, summing to 28 min.", "r²SCAN single point with band energies, 4 runs (spin-polarised): from 15 s (38 atoms, 18 k-points, bands at 1 k-point) to 12 min (228 atoms, 6 k-points, bands at 14 k-points, cell with vacuum) on 16 vCPUs (AMD EPYC), summing to 26 min.", "HSE06 single point with band energies (38 atoms, 18 k-points, bands at 7 k-points, spin-polarised): 75 s on 32 vCPUs (AMD EPYC).", "HSE06 single point, 2 runs (spin-polarised, cell with vacuum): 2.4 h (152 atoms, 2 k-points) and 2.6 h (114 atoms, 3 k-points) on 32 vCPUs.", "HSE06 single point (38 atoms, 9 k-points, spin-polarised, cell with vacuum): 23 min on 16 vCPUs (AMD EPYC).", "Together these used 195 vCPU-hours.", "These runs were for 3 cuts of its faces together."]}}